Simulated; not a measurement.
{"material": "amorphous La₀.₉Sc₀.₁O₁.₀₉N₀.₂₇ on 4H-SiC", "family": "amorphous insulators on GaN and silicon carbide", "design": {"channel": "4H-SiC", "host": "La", "guest": "Sc", "share": 0.1, "nitrogen": 0.2}, "what": "one cell of amorphous La₀.₉Sc₀.₁O₁.₀₉N₀.₂₇", "formula": "La35Sc4N11O42", "method": "Quenched from the melt with the learned potential PET-MAD, which also gave the vibrations, and relaxed with its cell in r²SCAN (our DFT code). The gap with vibrations is from one snapshot, so its difference from the gap at rest is noisy. A gap is at Γ. It passes over one filled level for every 20 anions, and up to as many empty ones that are spread over fewer than ten atoms. The optical permittivity is from r²SCAN in VASP.", "check_against_measurements": {"summary": "Barriers for holes were compared with 18 photoemission values from three groups, mostly of simple oxides on GaN. A change of insulator within one group's values was 0.63 eV off, against 1.03 eV for predicting no change, but among the metal oxides alone it was hardly better than predicting no change. Barriers for electrons failed the same check (1.6 eV off, no better than no change), and oxynitrides, the interface's own dipole and the other properties are unchecked.", "properties": {"barrier for holes": {"bar": "missed, with an error in a change of 0.63 eV, where 0.5 was allowed and predicting no change gives 1.03", "least_change_taken_as_resolved": "0.65 eV"}}, "failed": {"barrier for electrons": "an error in a change of 1.63 eV, against a bar of 0.50 and 1.60 for predicting no change"}}, "known_limit": "Against 12 measured cases on GaN and SiC, ten of this method's conduction edges were within about 0.8 eV, as often high as low. MgO's was about 3 eV too low, and that of an oxide of Al and Ti 1.5 eV too high. So a change in the barrier for electrons between insulators was no better than predicting none.", "caveats": ["By our own rule, a cell is partly crystallised if its cations' strongest Bragg peak is over half a perfect crystal's. Glassy ones have 0.15 to 0.4 of it, and some lie between.", "The hybrid's gaps of these glasses can miss those of real films by about 2 eV either way. Silica's is 9.9 eV against a measured 8.9 (Afanas'ev and Stesmans, 2000), and MgO's barriers on GaN are 2.3 eV for holes and 0.1 for electrons, against a measured 1.2 and 2.8 (Supardan and colleagues, 2019)."], "quench_ps": 14.4, "partly_crystallised": false, "density_g_cm3": 5.862, "optical_permittivity_zz": 4.724, "gap_ev": {"r2scan": 2.494, "hse06": 3.277, "dielectric_dependent_pbe0": 3.723, "dielectric_dependent_pbe0_with_vibrations": 3.461}, "cations": {"La": {"anions_around": 5.886, "median_bond_angstrom": 2.464}, "Sc": {"anions_around": 4.75, "median_bond_angstrom": 2.082}}, "largest_force_left_ev_angstrom": 0.032, "structure_from_learned_potential": {"lattice_angstrom": [[11.825, 0.0, 0.0], [0.0, 11.825, 0.0], [0.0, 0.0, 11.825]], "sites_fractional": [["La", 0.9573, 0.1605, 0.5098], ["O", 0.5511, 0.8621, 0.3852], ["O", 0.7955, 0.8003, 0.332], ["La", 0.1815, 0.9917, 0.6464], ["La", 0.4762, 0.1799, 0.168], ["O", 0.5548, 0.1106, 0.5859], ["La", 0.0414, 0.5156, 0.4066], ["O", 0.1401, 0.3115, 0.1483], ["O", 0.5462, 0.1303, 0.3468], ["N", 0.8088, 0.6128, 0.5876], ["Sc", 0.1828, 0.9901, 0.2133], ["La", 0.4786, 0.0381, 0.7516], ["Sc", 0.2053, 0.7754, 0.4708], ["O", 0.2889, 0.0762, 0.8238], ["La", 0.6767, 0.2206, 0.7093], ["La", 0.9578, 0.1211, 0.1105], ["N", 0.783, 0.4004, 0.7656], ["La", 0.2109, 0.2477, 0.3346], ["La", 0.7604, 0.3881, 0.3327], ["O", 0.3779, 0.9344, 0.6183], ["O", 0.6694, 0.3085, 0.1718], ["La", 0.4015, 0.7449, 0.6765], ["O", 0.3877, 0.571, 0.8006], ["O", 0.6725, 0.0146, 0.8018], ["O", 0.1968, 0.9431, 0.4483], ["O", 0.3161, 0.7253, 0.3541], ["O", 0.4455, 0.8497, 0.849], ["La", 0.8566, 0.9742, 0.7568], ["La", 0.4777, 0.7953, 0.2112], ["La", 0.1889, 0.5839, 0.8417], ["La", 0.9932, 0.716, 0.6412], ["La", 0.9803, 0.323, 0.7824], ["N", 0.3593, 0.2989, 0.044], ["O", 0.0671, 0.8624, 0.2101], ["La", 0.6756, 0.6949, 0.4535], ["O", 0.576, 0.4737, 0.9724], ["O", 0.4904, 0.6174, 0.5358], ["La", 0.7965, 0.6657, 0.1733], ["La", 0.5681, 0.5047, 0.672], ["La", 0.813, 0.6059, 0.8362], ["O", 0.5919, 0.2356, 0.8873], ["O", 0.9878, 0.6686, 0.0932], ["N", 0.4602, 0.3326, 0.6741], ["La", 0.1968, 0.2161, 0.9712], ["O", 0.6766, 0.3734, 0.5291], ["O", 0.2089, 0.4212, 0.4851], ["N", 0.3978, 0.611, 0.1413], ["O", 0.3196, 0.1796, 0.4967], ["O", 0.3053, 0.874, 0.1506], ["La", 0.0054, 0.4642, 0.0881], ["La", 0.0041, 0.8429, 0.0031], ["Sc", 0.2787, 0.428, 0.1397], ["O", 0.951, 0.2855, 0.9735], ["O", 0.1029, 0.1807, 0.6411], ["N", 0.0496, 0.7103, 0.4424], ["O", 0.8202, 0.5156, 0.015], ["O", 0.91, 0.4828, 0.2602], ["La", 0.1961, 0.6943, 0.1652], ["La", 0.403, 0.0032, 0.4332], ["La", 0.2583, 0.3092, 0.6408], ["La", 0.6914, 0.9951, 0.3213], ["Sc", 0.8184, 0.4455, 0.5984], ["O", 0.8337, 0.0384, 0.4428], ["N", 0.6503, 0.7635, 0.0687], ["N", 0.3934, 0.3659, 0.2909], ["O", 0.8678, 0.1688, 0.6906], ["O", 0.6277, 0.6514, 0.7886], ["N", 0.1339, 0.0351, 0.0507], ["O", 0.544, 0.992, 0.1355], ["O", 0.1848, 0.5234, 0.0268], ["O", 0.9124, 0.7858, 0.8225], ["La", 0.5025, 0.2701, 0.4769], ["La", 0.5162, 0.6709, 0.9458], ["La", 0.4382, 0.3687, 0.8793], ["La", 0.5363, 0.4759, 0.1723], ["N", 0.6686, 0.5619, 0.3017], ["O", 0.9226, 0.3597, 0.4867], ["O", 0.3139, 0.0991, 0.2621], ["O", 0.0069, 0.5348, 0.7666], ["N", 0.2068, 0.7441, 0.65], ["O", 0.8021, 0.022, 0.1627], ["La", 0.3509, 0.5359, 0.3949], ["La", 0.294, 0.9214, 0.96], ["O", 0.8897, 0.001, 0.9479], ["La", 0.6859, 0.9528, 0.0101], ["O", 0.1797, 0.7669, 0.9496], ["La", 0.9696, 0.8887, 0.3779], ["La", 0.732, 0.3435, 0.9805], ["O", 0.9952, 0.9284, 0.6094], ["O", 0.0592, 0.1032, 0.3003], ["O", 0.1801, 0.5192, 0.2663], ["O", 0.1879, 0.361, 0.8224]]}, "structure_after_r2scan": {"lattice_angstrom": [[12.114, -0.223, -0.201], [-0.223, 11.528, 0.057], [-0.201, 0.057, 11.911]], "sites_fractional": [["La", 0.9563, 0.1642, 0.532], ["O", 0.5558, 0.8603, 0.3752], ["O", 0.7977, 0.8144, 0.3261], ["La", 0.1851, 0.9907, 0.6477], ["La", 0.4659, 0.1821, 0.1666], ["O", 0.564, 0.1088, 0.5861], ["La", 0.0491, 0.502, 0.414], ["O", 0.1466, 0.3032, 0.1408], ["O", 0.5399, 0.1187, 0.3427], ["N", 0.7997, 0.6248, 0.5926], ["Sc", 0.1774, 0.9909, 0.2016], ["La", 0.4791, 0.0379, 0.7461], ["Sc", 0.1959, 0.7702, 0.4764], ["O", 0.3014, 0.0847, 0.8203], ["La", 0.6824, 0.22, 0.7126], ["La", 0.9544, 0.1222, 0.1086], ["N", 0.7799, 0.4059, 0.7695], ["La", 0.2134, 0.2444, 0.3337], ["La", 0.7556, 0.3729, 0.3296], ["O", 0.3747, 0.9324, 0.6123], ["O", 0.6453, 0.3141, 0.1753], ["La", 0.3943, 0.7381, 0.6658], ["O", 0.3953, 0.5723, 0.7986], ["O", 0.6737, 0.0093, 0.8029], ["O", 0.1816, 0.9405, 0.4543], ["O", 0.3213, 0.7413, 0.38], ["O", 0.4424, 0.8466, 0.8379], ["La", 0.8522, 0.9666, 0.7651], ["La", 0.4722, 0.8012, 0.2038], ["La", 0.1938, 0.5876, 0.8447], ["La", 0.9867, 0.7164, 0.64], ["La", 0.9818, 0.3352, 0.7815], ["N", 0.3592, 0.3063, 0.0379], ["O", 0.0554, 0.8637, 0.2028], ["La", 0.6784, 0.6949, 0.4458], ["O", 0.5764, 0.4745, 0.9721], ["O", 0.4997, 0.6107, 0.5292], ["La", 0.799, 0.6794, 0.1712], ["La", 0.5764, 0.509, 0.6741], ["La", 0.8201, 0.6029, 0.8518], ["O", 0.593, 0.2268, 0.8889], ["O", 0.9866, 0.663, 0.0864], ["N", 0.4662, 0.3325, 0.6694], ["La", 0.196, 0.2204, 0.9637], ["O", 0.685, 0.3653, 0.5278], ["O", 0.2185, 0.4158, 0.4819], ["N", 0.39, 0.6112, 0.1669], ["O", 0.3212, 0.1707, 0.5001], ["O", 0.2943, 0.8701, 0.1603], ["La", 0.0072, 0.4555, 0.0978], ["La", 0.018, 0.844, 0.9947], ["Sc", 0.2815, 0.4275, 0.1388], ["O", 0.9465, 0.2869, 0.9762], ["O", 0.111, 0.1756, 0.6475], ["N", 0.0429, 0.7035, 0.4402], ["O", 0.814, 0.5083, 0.0329], ["O", 0.9283, 0.4144, 0.2739], ["La", 0.1889, 0.6927, 0.1645], ["La", 0.395, 0.9873, 0.4239], ["La", 0.2655, 0.3082, 0.6406], ["La", 0.695, 0.001, 0.3189], ["Sc", 0.8151, 0.4531, 0.6037], ["O", 0.8439, 0.0551, 0.4215], ["N", 0.6463, 0.7726, 0.0786], ["N", 0.3914, 0.3623, 0.2863], ["O", 0.8691, 0.1661, 0.7015], ["O", 0.6411, 0.6569, 0.7975], ["N", 0.1379, 0.0314, 0.0367], ["O", 0.493, 0.9914, 0.0771], ["O", 0.1824, 0.5227, 0.0287], ["O", 0.9202, 0.786, 0.8196], ["La", 0.5023, 0.2641, 0.478], ["La", 0.5255, 0.6804, 0.9336], ["La", 0.4462, 0.362, 0.8757], ["La", 0.5399, 0.4865, 0.1677], ["N", 0.6892, 0.5564, 0.2973], ["O", 0.9471, 0.3733, 0.5466], ["O", 0.31, 0.0945, 0.2629], ["O", 0.0046, 0.5437, 0.7787], ["N", 0.2029, 0.7362, 0.6514], ["O", 0.7664, 0.0798, 0.147], ["La", 0.3549, 0.5408, 0.3857], ["La", 0.3135, 0.9312, 0.9682], ["O", 0.8815, 0.9887, 0.9612], ["La", 0.6722, 0.9716, 0.0044], ["O", 0.1924, 0.7691, 0.9519], ["La", 0.9776, 0.8977, 0.3761], ["La", 0.729, 0.3332, 0.9936], ["O", 0.9879, 0.9356, 0.6131], ["O", 0.0622, 0.0972, 0.2827], ["O", 0.1747, 0.5131, 0.2663], ["O", 0.1833, 0.3691, 0.8129]]}, "run_times": ["r²SCAN and HSE06 on the channel's crystal in our DFT code (8 atoms): 8 s on 16 vCPUs (Intel Xeon).", "melt, quench and vibrations of the glass with PET-MAD, 6 runs (92 atoms): 1,493 to 1,580 s each on 4 vCPUs (AMD EPYC).", "r²SCAN relaxation of the glass in our DFT code, 6 runs (92 atoms): 249 to 747 s each on 16 vCPUs (AMD EPYC, Intel Xeon).", "levels of the glass in our DFT code, once with HSE06 and twice with dielectric-dependent PBE0, 6 runs (92 atoms): 270 to 1,005 s each on 16 vCPUs (AMD EPYC, Intel Xeon).", "melt and quench of the insulator on the channel with PET-MAD, 10 runs (271 atoms): 1,049 to 1,823 s each on 16 vCPUs (AMD EPYC).", "r²SCAN relaxation of the stack in our DFT code, 10 runs (367 atoms): 243 to 1,131 s each on 16 vCPUs (AMD EPYC, Intel Xeon)."]}